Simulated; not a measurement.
{"formula": "SnTeSe", "space_group": "Pmn2_1", "property": "orbital make-up of the electronic states", "method": {"name": "r²SCAN+rVV10, with Löwdin's projections of the states", "program": "our DFT code", "known_error": "In our tests on 61 crystals, our DFT code and VASP agreed within 0.05 eV on a centre and 1 point on a share nine times in ten, but another choice of orbitals often changes a share by 10 to 60% of itself, and typically moves a centre by 0.1 eV, or by 0.3 for an early metal's d and 0.7 for a metal's p."}, "notes": ["Our DFT code projects the states on free atoms' orbitals, made orthogonal by Löwdin's method, and our own script averages over energy, so counts and shares are approximate.", "A shell's centre is the mean energy of the middle 80% of its filled states, over all its element's atoms, and its marks are the means around their 10% and 90% points. Its count includes its share of the bonds, so a formally empty shell has one too.", "Energies are from the Fermi level, and states are counted down to −17 eV. A shell may have gaps between its marks, so its centre is a mean and needn't be a level. Weight in a distant band can pull a mark far out, and the centre too.", "Densities of states are of both spins, and are converged to about 5%, except beside narrow peaks and in dips. Those at the Fermi level are averaged over about 0.1 eV, so beside a steep edge they take in its tail.", "The rest of the states lies in shells that aren't named, such as most elements' outer s, or in no orbital, as between the atoms.", "These states are calculated without spin–orbit coupling, which would split Se 4p, Sn 5p and Te 5p."], "caution": "The crystal's structure or ground state is in some doubt; see the notes after the results.", "values": {"filled_shells": {"Sn 5s": {"electrons_per_atom": 1.3, "centre_eV": -7.67, "lower_mark_eV": -12.7, "upper_mark_eV": -5.1}, "Sn 5p": {"electrons_per_atom": 2.2, "centre_eV": null, "lower_mark_eV": null, "upper_mark_eV": -1.8}, "Te 5s": {"electrons_per_atom": 1.8, "centre_eV": -10.77, "lower_mark_eV": -11.8, "upper_mark_eV": -5.7}, "Te 5p": {"electrons_per_atom": 4.2, "centre_eV": -2.27, "lower_mark_eV": -5.6, "upper_mark_eV": -0.5}, "Se 4p": {"electrons_per_atom": 4.5, "centre_eV": -2.42, "lower_mark_eV": -5.5, "upper_mark_eV": -0.7}}, "states_at_the_fermi_level_per_eV_per_atom": 0.11, "mean_states_per_eV_per_atom_in_ranges_from_the_fermi_level": {"−1.5 to 0 eV": 0.75, "−0.3 to 0 eV": 0.21, "0 to 0.3 eV": 0.1, "0 to 1.5 eV": 0.34}, "shares_at_the_fermi_level_percent": {"Te 5p": 64, "Se 4p": 18, "Sn 5s": 12, "Sn 5p": 2, "Te 5s": 1, "the rest": 3}, "states_at_the_fermi_level_per_eV_per_atom_of_its_element": {"Sn 5s": 0.038, "Sn 5p": 0.007, "Te 5s": 0.002, "Te 5p": 0.21, "Se 4p": 0.061}}, "structure": {"cell": {"a": 3.98, "b": 6.875, "c": 12.915}, "sites": [["Sn", "2a", 0, 0.0949, 0], ["Sn", "2a", 0, 0.4053, 0.4925], ["Te", "2a", 0, 0.4352, 0.134], ["Te", "2a", 0, 0.7685, 0.8554], ["Se", "2a", 0, 0.0794, 0.6157], ["Se", "2a", 0, 0.7416, 0.3788]], "relaxed_in": "r²SCAN+rVV10", "starting_structure": "a calculated one from the Open Quantum Materials Database"}, "ground_state": {"method": "r²SCAN+rVV10", "program": "our DFT code", "energy_above_hull_meV_per_atom": 45, "magnetic_order": "none"}, "notes_on_the_results": {"notes": ["Part of Sn 5p lies far down, among the s bands, which pull its lower mark down to −12.4 eV, and can pull its centre too, which comes out at −4.83 eV, so neither is given as a value.", "Within 1.5 eV of the Fermi level the density of states, per eV and atom and averaged over about 0.1 eV, is highest (1.08) at −1.00 eV. It stays above half of that from −2.03 to −0.33 eV, which reaches beyond those 1.5 eV. Within 1.5 eV of the Fermi level it is lowest (0.090) at +0.10 eV.", "The remaining notes are on the crystal's structure and ground state.", "The crystal's relaxation moved far from the starting structure."]}, "run_times": {"this_property": ["Our DFT code, r²SCAN+rVV10 single point with density of states (12 atoms, 135 k-points, 850-point k-mesh for the density of states): 2.4 min on 16 vCPUs (Intel Xeon)."]}}